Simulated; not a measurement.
{"formula": "K4RaU3O12", "space_group": "R-3m", "property": "electric field gradients and quadrupole couplings", "method": {"name": "r²SCAN", "program": "dft", "known_error": "In our tests on 74 crystals, 83 quadrupole couplings of various elements lay typically 10% from the measured ones, and within 25% four times in five, though small ones can be far off."}, "notes": ["The gradients are for atoms at rest. Vzz is the tensor's principal value of largest size. A coupling is the size of eQVzz/h, for the isotope's tabulated quadrupole moment Q (Stone, IAEA, INDC(NDS)-0833, 2021). A site's number counts its element's sites in the structure's order. The gradients are calculated with harder PAW data than usual, which can change the gradients at elements other than U by about a tenth.", "Spin–orbit coupling is left out, which can move the gradients at and beside U. In our tests it moved some heavy elements' by next to nothing, and Bi's in Bi₂Se₃ by over half.", "The remaining notes are on the crystal's structure and ground state.", "Nearly all the compounds of Ra from which the hull is built are copies of like elements' compounds, so a missing competing phase is likelier than usual.", "Where empty 5f levels set the gap, that in r²SCAN can be far narrower than a hybrid functional's, and we haven't tested it against measurement.", "With spin–orbit coupling a gap in r²SCAN is usually too narrow, so it needn't be nearer the real one than the gap without."], "values": {"sites": {"K1": {"Vzz_1e21_V_per_m2": -1.24, "asymmetry": 0.0, "isotope": "39K", "quadrupole_coupling_size_MHz": 1.81, "highest_NQR_line_MHz": 0.907}, "K2": {"Vzz_1e21_V_per_m2": 1.06, "asymmetry": 0.26, "isotope": "39K", "quadrupole_coupling_size_MHz": 1.55, "highest_NQR_line_MHz": 0.782}, "Ra": {"Vzz_1e21_V_per_m2": 4.67, "asymmetry": 0.0}, "U": {"Vzz_1e21_V_per_m2": 55.8, "asymmetry": 0.19, "Vzz_axis": "towards a neighbouring O"}, "O1": {"Vzz_1e21_V_per_m2": 1.74, "asymmetry": 0.07, "isotope": "17O", "quadrupole_coupling_size_MHz": 1.08, "highest_NQR_line_MHz": 0.323}, "O2": {"Vzz_1e21_V_per_m2": 0.77, "asymmetry": 0.3, "isotope": "17O", "quadrupole_coupling_size_MHz": 0.478, "highest_NQR_line_MHz": 0.141}}}, "structure": {"cell": {"a": 12.35, "c": 7.775}, "sites": [["K", "3a", 0, 0, 0], ["K", "9d", 0.5, 0, 0.5], ["Ra", "3b", 0, 0, 0.5], ["U", "9e", 0.5, 0, 0], ["O", "18g", 0.249, 0, 0.5], ["O", "18h", 0.0916, 0.9084, 0.2041]], "relaxed_in": "r²SCAN", "starting_structure": "a guess, made by putting other elements into another crystal's structure, with its cell estimated from like compounds, by learned potentials and a fit to DFT's volumes"}, "ground_state": {"method": "r²SCAN", "program": "dft", "energy_above_hull_meV_per_atom": 4, "magnetic_order": "none"}, "run_times": {"this_property": ["r²SCAN single point with electric field gradients (20 atoms, 5×5×5 k-mesh, 800 eV cutoff): 51 s on 16 vCPUs (Intel Xeon)."]}}